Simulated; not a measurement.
{"formula": "Sr2La6Cu3IrO16", "space_group": "C2/m", "property": "magnetic ordering temperature, exchange couplings and magnons", "method": {"name": "r²SCAN linear response, with a classical Monte Carlo", "program": "The DFT code and UppASD 6.0.2"}, "notes": ["These values belong to the calculated collinear order, which may well not be the real one, and another order would have others.", "The spins are turned slightly, with all the electrons free to relax, and the energy is mapped on E = −Σ J e·e over pairs of unit vectors, so a positive J favours parallel spins.", "The response leaves out the U with which the crystal was relaxed.", "The model leaves out anisotropy, which can hold a collinear order against a small gain.", "The Curie–Weiss temperature is much rougher than an ordering temperature, and can have the wrong sign where couplings compete.", "A coupling's neighbours are the number of such pairs that an atom of its first site has, on average.", "An element's sites are numbered as they come in the structure.", "The values leave out spin–orbit coupling.", "The remaining notes are on the crystal's structure and ground state.", "The magnetic orders were compared without spin–orbit coupling, which is strong on Ir, and can change which is lowest.", "r²SCAN+U can choose the wrong magnetic order, or give one to a crystal that really has none.", "Where Cu is beyond divalent, the gap and the moments can be false: r²SCAN with a U gave both to LaCuO₃, whose films are paramagnetic metals (Wang et al., arXiv:2504.07369, 2025)."], "caution": "Some of these results are doubtful; see the notes after them.", "values": {"curie_temperature_K": null, "mean_field_temperature_K": 392, "curie_weiss_temperature_K": -18, "model_keeps_the_order": false, "magnon_bandwidth_meV": null, "mean_spins_with_what_they_induce_μB": {"Cu1": 0.61, "Cu2": 0.77, "Ir": 1.07}, "chief_couplings": [{"pair": "Cu1–Cu2", "distance_Å": 3.82, "neighbours": 4, "spins": "opposed", "J_meV": -24.1}, {"pair": "Cu2–Ir", "distance_Å": 3.86, "neighbours": 2, "spins": "parallel", "J_meV": 7.1}, {"pair": "Cu1–Cu1", "distance_Å": 5.38, "neighbours": 2, "spins": "parallel", "J_meV": 13.1}, {"pair": "Cu2–Cu2", "distance_Å": 5.38, "neighbours": 2, "spins": "parallel", "J_meV": 2.2}, {"pair": "Cu2–Cu2", "distance_Å": 5.43, "neighbours": 1, "spins": "parallel", "J_meV": 20.0}, {"pair": "Cu2–Cu2", "distance_Å": 7.64, "neighbours": 2, "spins": "parallel", "J_meV": 3.4}, {"pair": "Ir–Ir", "distance_Å": 5.38, "neighbours": 2, "spins": "parallel", "J_meV": -5.1}, {"pair": "Cu1–Ir", "distance_Å": 7.06, "neighbours": 4, "spins": "opposed", "J_meV": 0.2}]}, "structure": {"cell": {"a": 17.071, "b": 5.377, "c": 10.974, "beta": 130.07}, "sites": [["Sr", "4i", 0.3635, 0, 0.378], ["La", "4i", 0.1394, 0, 0.3836], ["La", "4i", 0.1421, 0, 0.9095], ["La", "4i", 0.3562, 0, 0.852], ["Cu", "2a", 0, 0, 0], ["Cu", "4i", 0.5013, 0, 0.754], ["Ir", "2c", 0, 0, 0.5], ["O", "4i", 0.1589, 0, 0.6259], ["O", "4i", 0.1814, 0, 0.1728], ["O", "4i", 0.3091, 0, 0.0146], ["O", "4i", 0.3162, 0, 0.5709], ["O", "8j", 0.0054, 0.2526, 0.1285], ["O", "8j", 0.0218, 0.2489, 0.6509]], "relaxed_in": "r²SCAN+U (U = 3 eV on Cu)", "starting_structure": "a calculated one from the Materials Project"}, "ground_state": {"method": "r²SCAN+U", "program": "dft", "energy_above_hull_meV_per_atom": 36, "magnetic_order": "ferrimagnetic", "kind_of_order_is_decided_in_this_method": false}, "notes_on_the_results": {"notes": ["In this calculation it is an insulator, with a gap of 0.39 eV. That is judged on a k-mesh, between whose points so narrow a gap may close. The moment on O6 (0.14 μB) counts as induced, and not as a spin. Induced moments are by Hirshfeld's partitioning.", "All of one atom's couplings add up to: Cu1 +123, Cu2 +91.6, Ir +14.4 meV. In such a sum each counts as positive where it favours this order. The model fades them out between 7 and 14 Å, and each sum is of the faded ones, though the chief couplings are given whole. In the model, parallel spins lie 48 meV per spin above this order, with the structure held.", "Cooled in UppASD, the model ends in another collinear order, 0.04 meV per spin below this order. That gain is 0.1% of the cooled state's energy. In that state the Cu1–Ir pairs at 7.06 Å that are opposed in this order have a mean cosine of +0.99, and the Cu2–Ir pairs at 7.09 Å that are parallel in this order have a mean cosine of −0.99.", "In a classical Monte Carlo (UppASD) the cooled state orders at 61 K, against 392 K in mean field. Since that state isn't the collinear order that was calculated, only the mean-field figure, which is nearly the same for both, is given as a value. In one direction its order has next to no stiffness, since its layers or chains are hardly coupled or since couplings cancel, and a lone layer or chain of such spins never quite orders. So the Monte Carlo's figure is only an estimate: the temperature at which the order spreads across the finite sample that was simulated, or across one of its layers. Whether and where the real crystal orders would depend on its anisotropy and on quantum fluctuations, which are left out. In a ferrimagnet the Curie–Weiss temperature describes only the susceptibility far above the transition, and says little about the transition itself.", "The response is on a k-mesh of 81 points, with a smearing of 0.05 eV.", "With the same couplings, quantum spins that all had one S would have mean-field and Curie–Weiss temperatures (S + 1)/S times as large as these classical ones. But the model's moments differ in size, and if the real spins do too, no such factor holds.", "On Cu, r²SCAN's magnons are probably too high, as Sr₂CuO₂Cl₂'s are by nearly half.", "The remaining notes are on the crystal's structure and ground state.", "The gap with spin–orbit coupling isn't given, since it didn't pass our checks.", "The lowest calculated mixture of competing phases rests on the fitted energy of Cu, with which that metal's compounds are usually off by 0.1 eV for each of its atoms, and seldom by over 0.3. Alloys and other metal-rich compounds of Cu are left out in r²SCAN+U, and one of them might lower the mixture.", "The magnetic order is undecided, since the lowest states are too close to rank with confidence.", "The crystal has moments on Ir, which has no U, and in our tests on such compounds the gap in r²SCAN+U was typically a third of HSE06's."]}, "run_times": {"this_property": ["r²SCAN single point (28 atoms, 45 k-points, spin-polarised, light settings): 23 s on 16 vCPUs (AMD EPYC).", "r²SCAN single point with exchange couplings (28 atoms, 81 k-points, spin-polarised): 11 min on 16 vCPUs (Intel Xeon).", "UppASD, classical Heisenberg Monte Carlo temperature scan with the model's ground state and spin waves (4 spins and 232 couplings per cell, supercells of some thousands of spins): 2.6 min on 2 vCPUs (AMD EPYC).", "UppASD, classical Heisenberg Monte Carlo temperature scan with the model's ground state and spin waves, repeated with runs 16 times as long (4 spins and 232 couplings per cell, supercells of some thousands of spins): 19 min on 4 vCPUs (AMD EPYC).", "Together these used 4.5 vCPU-hours."]}}